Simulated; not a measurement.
{"formula": "Ti2AlN", "space_group": "P6_3/mmc", "property": "the elastic constants, and the bulk, shear and Young's moduli", "method": {"name": "small strains, starting from the crystal as relaxed in optB88-vdW", "program": "VASP 6.6.1", "run_in": "optB88-vdW", "as_run": ["VASP strained the relaxed crystal, in optB88-vdW."], "in_general": "The cell is strained slightly along each independent direction, its atoms are relaxed, and the elastic constants are read from the stresses, in the ground state's own method and magnetic order. The moduli are Hill's means for a dense polycrystal at 0 K. They say how a perfect crystal gives at first, and nothing of when it yields or breaks. Our DFT code, VASP or ABINIT gives the forces and stresses, and our own scripts fit the constants to them. Outside our DFT code they also relax the atoms, and they correct VASP's stress for its cutoff."}, "notes": ["VASP strained the relaxed crystal, in optB88-vdW."], "values": {"bulk_modulus_in_GPa": 156, "shear_modulus_in_GPa": 116, "Young's_modulus_in_GPa": 280}, "structure": {"cell": {"a": 2.993, "c": 13.591}, "sites": [["Ti", "4f", "1/3", "2/3", 0.5856], ["Al", "2c", "1/3", "2/3", 0.25], ["N", "2a", 0, 0, 0]], "relaxed_in": "optB88-vdW", "starting_structure": "a calculated one from the Materials Project"}, "notes_on_the_results": {"notes": ["Elastic constants in GPa (atoms relaxed under strains of about 2%, x along a and y in the plane of a and b): C₁₁ = 307, C₁₂ = 68.6, C₁₃ = 92.3, C₃₃ = 284, C₄₄ = 125.", "A polycrystal, by Hill's mean: bulk modulus 156 GPa, shear modulus 116 GPa, Young's modulus 280 GPa, Poisson's ratio 0.20."]}, "run_times": {"this_calculation": ["The learned potential PET-OMat, finite-difference Hessian to precondition DFT's relaxation, 4 runs (8 atoms): 10 s each on 4 vCPUs (AMD EPYC), summing to 40 s.", "VASP, optB88-vdW relaxation in a fixed cell for the elastic constants, 4 runs (8 atoms, 2,645 k-points, 3 steps): 4.4 to 27 min each on 16 vCPUs (AMD EPYC), summing to 64 min.", "Together these used 17 vCPU-hours."]}}